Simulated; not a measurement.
{"formula": "ScCo5Zn7", "space_group": "Imm2", "property": "magnetocrystalline anisotropy and orbital moments", "method": {"name": "r²SCAN with spin–orbit coupling, in the projected form, by second variation, summed by tetrahedra, without the spins' canting", "program": "dft", "known_error": "On 20 ferromagnetic metals in our tests, given their measured structures and orders, it had the measured easy direction for 16 and the anisotropy constant within a factor of two for 10, but another order can reverse its sign. r²SCAN has no unique form for spins that can tilt. On 60 random magnets with small cells, in the DFT code but with smearing, older PAW data and coarser k-meshes, the spin–orbit part in its multicollinear form, which we trust less, differed from the projected form's by a median of 21%, and had the other sign for 6."}, "notes": ["The anisotropy field is 2K/M, the magnetic hardness is √(K/μ₀M²), and the bound on the energy product is for a coercivity as large as that field.", "The anisotropy is for 0 K, and includes the dipolar energy. We haven't tested the orbital moments against measurements.", "An element's sites are numbered as they come in the structure.", "The remaining notes are on the crystal's structure and ground state.", "r²SCAN puts the magnetic metals Cr, Fe and Co too low in energy beside many of their compounds, so one that has been made can seem unstable, most of all where that element is among its competing phases.", "r²SCAN can give a metal moments that are too large, or that the real one lacks, and can choose the wrong order."], "values": {"anisotropy_constant_MJ_per_m3": 0.53, "anisotropy_energy_meV_per_magnetic_atom": 0.11, "easy_axis": "c", "hard_axis": "a", "direction_is_clear_of_the_k_point_error": true, "anisotropy_field_T": 2.6, "magnetic_hardness_parameter": 1.62, "bound_on_the_energy_product_kJ_per_m3": 50, "spin_magnetisation_T": 0.5, "orbital_moments_μB": {"spins along c": {"Sc": -0.006, "Co1": 0.086, "Co2": 0.081, "Zn1": -0.002, "Zn2": -0.003, "Zn5": 0.001}, "spins along b": {"Sc": -0.009, "Co1": 0.081, "Co2": 0.073, "Zn1": 0.0, "Zn2": -0.001, "Zn5": -0.002}}}, "structure": {"cell": {"a": 4.844, "b": 8.446, "c": 8.509}, "sites": [["Sc", "2a", 0, 0, 0], ["Co", "2b", 0, 0.5, 0.2934], ["Co", "8e", 0.2464, 0.2431, 0.7812], ["Zn", "2a", 0, 0, 0.3448], ["Zn", "2a", 0, 0, 0.675], ["Zn", "2b", 0, 0.5, 0.7511], ["Zn", "4d", 0, 0.2926, 0.5279], ["Zn", "4d", 0, 0.3415, 0.0309]], "relaxed_in": "r²SCAN", "starting_structure": "a calculated one from the Alexandria database"}, "ground_state": {"method": "r²SCAN", "program": "dft", "energy_above_hull_meV_per_atom": 7, "magnetic_order": "ferromagnetic"}, "notes_on_the_results": {"notes": ["Spin–orbit coupling is added to the collinear state by second variation. In r²SCAN the spin moments within atomic spheres are Sc −0.10, Co1 1.84, Co2 1.62, Zn1 −0.03 μB.", "The easiest direction is c. Spins along b cost 0.115 meV per magnetic atom more, and along a, the hardest, 0.136. The barrier between the first two is K = 0.53 MJ/m³, to within about 0.04 from the k-points and how they are summed.", "In meV per magnetic atom, the energy along b less that along c is made of +0.125 from spin–orbit coupling in second variation with smearing, +0.006 from removing the smearing and −0.016 from the dipolar fields between the atoms (without a sample's shape). Half the change in each element's spin–orbit energy is Sc +0.001, Co +0.151, Zn −0.029. That splits what two elements cause together equally between them, and would add up to the first part if second order were exact.", "Orbital moments are means over a site's atoms, projected on orthogonalised (Löwdin) atomic orbitals, in second variation, and positive where parallel to the atom's spin.", "The dipolar part is summed over the spin density of the run without spin–orbit coupling. It leaves out each atom's field on itself, taking an atom to be all the points that lie nearest to it.", "In its projected form, r²SCAN sees the spin density only along the direction that is being tested, so a tilt of the spins away from that direction has no exchange field. Symmetry lets the spins cant when they lie along some of these directions. The projected form leaves out the energy of that canting, which can exceed the whole anisotropy, and reverse its sign.", "The finest k-mesh has 2,880 points. The directions' energies are summed on it by tetrahedra, which have no smearing but converge more slowly with the k-mesh. The density, the spin and orbital moments and the elements' shares have a Gaussian smearing of 0.1 eV. The PAW data and the cutoff, of 561 eV, are the defaults of the DFT code."]}, "run_times": {"this_property": ["r²SCAN single point (13 atoms, 360 k-points, spin-polarised): 2.0 min on 8 vCPUs (Intel Xeon).", "NumPy and SciPy, dipolar sum over the spin density: 12 s on 8 vCPUs (Intel Xeon).", "r²SCAN single point with force-theorem magnetic anisotropy, continued from the converged state (13 atoms, 360 k-points, 2,880-point k-mesh for the non-self-consistent bands, spin-polarised): 19 min on 8 vCPUs (Intel Xeon).", "Together these used 2.8 vCPU-hours."]}}